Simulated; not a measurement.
{"formula": "Ba2Cu2HfSe5", "space_group": "C2/m", "property": "surface energy and band edges", "of": {"face": "(3 1 -1)", "termination": "Cu, with Ba at 0.58 Å beneath it as cut"}, "method": {"name": "r²SCAN+rVV10 on a slab, with HSE06 for the band edges that are marked so", "program": "dft", "known_error": "In our tests on ten faces, ionisation energies were on average 0.4 eV off in HSE06 and 0.8 in r²SCAN, and up to 1.1 and 1.7 too low (MgO), and seven faces' affinities 0.3 and 0.4 eV off on average, and up to 0.9 and 1.2; the surface energy is untested."}, "notes": ["The cut breaks 7.5 Ba–Se (3.14 to 3.50 Å), 2.5 Cu–Se (2.42 Å) and 2.5 Hf–Se (2.76 Å) bonds per nm², besides 2.5 Cu–Hf (3.22 Å) contacts, for the two new faces together.", "The slab is bare and stoichiometric. A learned potential (PET-OMat) chose its cut and starting positions, from which r²SCAN+rVV10 relaxed it, with its middle held. A reconstruction may have been missed.", "The values leave out spin–orbit coupling.", "The remaining notes are on the crystal's structure and ground state.", "r²SCAN+rVV10 puts Cu's and Ag's filled d levels too high, so such a compound's gap is typically 0.6 to 1.1 eV too narrow, and can close."], "values": {"surface_energy_J_per_m2": 0.46, "ionisation_energy_eV": 3.77, "electron_affinity_eV": 3.56, "ionisation_energy_hse06_eV": 4.18, "electron_affinity_hse06_eV": 3.43, "gap_at_face_eV": 0.21, "tensile_surface_stress_averaged_over_directions_N_per_m": 0.5, "outer_atoms_move_out_from_slab_middle_A": {"Cu": -0.68}}, "structure": {"cell": {"a": 14.04, "b": 4.093, "c": 9.504, "beta": 115.76}, "sites": [["Ba", "4i", 0.1759, 0, 0.7024], ["Cu", "4i", 0.4499, 0, 0.7147], ["Hf", "2a", 0, 0, 0], ["Se", "2d", 0, 0.5, 0.5], ["Se", "4i", 0.1454, 0, 0.2996], ["Se", "4i", 0.3864, 0, 0.0511]], "relaxed_in": "r²SCAN+rVV10", "starting_structure": "a calculated one, made by putting other elements into a structure from the Materials Project or the Crystallography Open Database and relaxing it with the learned potential PET-OMat", "slab": {"atoms": 60, "thickness_A": 18.5, "surface_cell": {"a": 9.26, "b": 9.33, "gamma": 67.7}}}, "ground_state": {"method": "r²SCAN+rVV10", "program": "dft", "energy_above_hull_meV_per_atom": 0, "magnetic_order": "none"}, "run_times": {"this_property": ["The learned potential PET-OMat, first guess at the structure, which DFT may not use (10 atoms): 8 s on 4 vCPUs (Intel Xeon).", "The learned potential PET-OMat, screening and relaxations of candidate slabs, 3 runs (at most 128 atoms): from 75 s (1 face) to 3.2 min (14 faces) on 16 vCPUs, summing to 6.1 min.", "r²SCAN+rVV10 relaxation in a fixed cell (30 atoms, 12 k-points, cell with vacuum, 5 steps): 30 s on 16 vCPUs (AMD EPYC).", "r²SCAN+rVV10 single point, 3 runs: from 23 s (10 atoms, 176 k-points) to 2.2 min (30 atoms, 21 k-points, cell with vacuum) on 4 vCPUs, summing to 3.5 min.", "r²SCAN+rVV10 relaxation in a fixed cell, 6 runs (cell with vacuum): from 60 s (50 atoms, 12 k-points, 5 steps) to 3.6 min (90 atoms, 12 k-points, 5 steps) on 16 vCPUs (Intel Xeon), summing to 11 min.", "r²SCAN+rVV10 single point, 10 runs: from 22 s (40 atoms, 4 k-points, cell with vacuum) to 5.3 min (90 atoms, 30 k-points, cell with vacuum) on 16 vCPUs, summing to 13 min.", "r²SCAN+rVV10 single point with band energies, 3 runs (cell with vacuum): from 2.3 min (50 atoms, 21 k-points, bands at 21 k-points) to 8.9 min (90 atoms, 30 k-points, bands at 14 k-points) on 16 vCPUs (Intel Xeon), summing to 15 min.", "r²SCAN+rVV10 single point with band energies, 2 runs (10 atoms, bands at 1 k-point): 21 s (81 k-points) and 27 s (108 k-points) on 4 vCPUs (Intel Xeon).", "HSE06 single point with band energies (10 atoms, 81 k-points, bands at 3 k-points): 48 s on 16 vCPUs (Intel Xeon).", "HSE06 single point (10 atoms, 81 k-points): 3.4 min on 16 vCPUs (AMD EPYC).", "HSE06 single point, 3 runs (cell with vacuum): from 3.5 min (30 atoms, 8 k-points) to 21 min (60 atoms, 6 k-points) on 16 vCPUs (Intel Xeon), summing to 29 min.", "Together these used 21 vCPU-hours.", "These runs were for 3 cuts of its faces together."]}}